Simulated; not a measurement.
{"formula": "CsPr(CO3)2", "space_group": "P-1", "property": "effective masses", "method": {"name": "r²SCAN without spin–orbit coupling or phonons, as the bare bands' conductivity masses, averaged over each edge's carriers at 300 K", "program": "Our DFT code and BoltzTraP2 26.3.1"}, "notes": ["A carrier's mass is the harmonic mean over directions.", "The distance to the next band is the least at one k-point, among the states within 0.1 eV of the edge.", "A density-of-states mass gives the effective density of states at 300 K, and can lie under the conductivity mass where a band isn't parabolic.", "Real 4f levels, which are left out, can lie within the gap, and then take the place of a band edge.", "Values are capped at 50 mₑ. A heavier mass is only rough, and the interpolation's noise can make it far too light.", "Coordinates of k are in the reciprocal axes of the conventional cell.", "The remaining notes are on the crystal's structure and ground state.", "Pr is calculated as trivalent, with its 4f electrons held in the core, so their moment and levels are left out. Its PAW file is pslibrary's, regenerated with an added f projector that was set by agreement with VASP.", "Pr's filled 4f level can really lie above the anions' bands, and narrow the gap greatly.", "The gap in r²SCAN is usually too narrow, unless a real 4f level lies inside it."], "caution": "Some of these results are doubtful; see the notes after them.", "values": {"electron_mass_mₑ": 2.1, "electron_masses_by_direction_mₑ": {"at 24° from [111]": 1.8, "at 6° from [1−11]": 1.9, "at 19° from [10−1]": 2.9}, "electron_density_of_states_mass_mₑ": 2.0, "effective_density_of_conduction_states_at_300_K_per_cm3": 7e+19, "conduction_bottom_at": "Γ", "distance_to_the_next_conduction_band_eV": 0.17, "hole_mass_mₑ": 20, "hole_masses_by_direction_mₑ": {"at 13° from [011]": 9.5, "at 24° from the normal to the bc plane": 25, "at 20° from [01−1]": "over 50"}, "hole_density_of_states_mass_mₑ": 12, "effective_density_of_valence_states_at_300_K_per_cm3": 1e+21, "valence_top_at": "zone-boundary point k = (0, 0, 0.5)", "distance_to_the_next_valence_band_eV": 0.03}, "structure": {"cell": {"a": 8.602, "b": 8.902, "c": 8.972, "alpha": 98.48, "beta": 96.2, "gamma": 115.22}, "sites": [["Cs", "2i", 0.2393, 0.1888, 0.0296], ["Cs", "2i", 0.2416, 0.029, 0.5356], ["Pr", "2i", 0.2443, 0.7146, 0.039], ["Pr", "2i", 0.2609, 0.5209, 0.548], ["C", "2i", 0.004, 0.7279, 0.7115], ["C", "2i", 0.0247, 0.2887, 0.7897], ["C", "2i", 0.4178, 0.6011, 0.2663], ["C", "2i", 0.4555, 0.8591, 0.7557], ["O", "2i", 0.0457, 0.6307, 0.6181], ["O", "2i", 0.0631, 0.421, 0.898], ["O", "2i", 0.0946, 0.8037, 0.8465], ["O", "2i", 0.105, 0.8505, 0.2025], ["O", "2i", 0.1132, 0.2968, 0.6843], ["O", "2i", 0.1321, 0.2553, 0.3379], ["O", "2i", 0.2775, 0.6153, 0.2892], ["O", "2i", 0.3965, 0.7258, 0.8174], ["O", "2i", 0.4438, 0.8313, 0.6098], ["O", "2i", 0.4702, 0.626, 0.1406], ["O", "2i", 0.4783, 0.9917, 0.1617], ["O", "2i", 0.4968, 0.5624, 0.3736]], "relaxed_in": "r²SCAN", "starting_structure": "a measured one from the Crystallography Open Database"}, "ground_state": {"method": "r²SCAN", "program": "our DFT code", "energy_above_hull_meV_per_atom": 0, "magnetic_order_without_4f_moments": "none"}, "notes_on_the_results": {"notes": ["Holes, whose edge lies at the zone-boundary point k = (0, 0, 0.5): 9.49 mₑ at 13° from [011], 24.7 at 24° from the normal to the bc plane and 130 at 20° from [01−1], with a harmonic mean of 19.5. Their density-of-states mass, with all bands and valleys, is 11.6 mₑ. At the edge's own wavevector, the next band lies 0.12 eV lower. Among the states within 0.1 eV of the edge, that vertical distance falls to about 0.03 eV."], "on_the_method": {"known_error": "We have no test on bands as narrow as its holes', whose masses depend strongly on the functional, and whose real carriers often hop as small polarons."}}, "run_times": {"this_property": ["Our DFT code, r²SCAN single point with band energies, 5 runs (40 atoms, 18 k-points): from 10 s (bands at 1 k-point) to 80 s (bands at 301 k-points) on 16 vCPUs (AMD EPYC), summing to 4.4 min.", "BoltzTraP2, band interpolation and Boltzmann transport (40 atoms, 10 bands, 311 irreducible k-points): 4 s on 4 vCPUs (AMD EPYC).", "Together these used 71 vCPU-minutes."]}}